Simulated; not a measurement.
{"formula": "WPt9Cu2", "space_group": "P4/mmm", "property": "plasma frequency and Fermi velocity", "method": {"name": "r²SCAN", "program": "The DFT code and BoltzTraP2 26.3.1", "known_error": "In our tests on 28 metals, its plasma frequencies missed the measured ones by 13% in the median and were mostly too high, most of all in the magnets Fe and FeSn, at 1.7 and 2.6 times the measured."}, "notes": ["BoltzTraP2 interpolated the bands from 760 irreducible k-points. The sums over the Fermi surface are at 300 K, without spin–orbit coupling. The plasma frequency is Drude's, unscreened. All electrons are taken to have one mean free path λ, which isn't calculated. Correlations that make electrons heavier are left out."], "values": {"plasma_frequency_eV": 4.14, "rms_fermi_velocity_1e5_m_per_s": 3.15, "resistivity_times_mean_free_path_1e-16_ohm_m2": 9.92, "lowest_plasma_frequency_eV": 3.35, "highest_plasma_frequency_eV": 4.49, "resistivity_times_mean_free_path_along_best_axis_1e-16_ohm_m2": 8.73, "resistivity_times_mean_free_path_along_worst_axis_1e-16_ohm_m2": 13.7}, "structure": {"cell": {"a": 3.897, "c": 11.619}, "sites": [["W", "1a", 0, 0, 0], ["Pt", "1c", 0.5, 0.5, 0], ["Pt", "2e", 0, 0.5, 0.5], ["Pt", "2h", 0.5, 0.5, 0.3341], ["Pt", "4i", 0, 0.5, 0.1661], ["Cu", "2g", 0, 0, 0.338]], "relaxed_in": "r²SCAN", "starting_structure": "a calculated one from the Alexandria database"}, "ground_state": {"method": "r²SCAN", "program": "dft", "energy_above_hull_meV_per_atom": 40, "magnetic_order": "none"}, "notes_on_the_results": {"notes": ["The plasma frequency is 4.49 eV in the ab plane and 3.35 along c, with a root mean square of 4.14. On their own k-mesh, these sums have 0.98 states per eV and atom at the Fermi level.", "The resistivity times λ is 8.73 × 10⁻¹⁶ Ω m² in the ab plane and 13.7 along c, with a harmonic mean of 9.92."]}, "run_times": {"this_property": ["r²SCAN single point with band energies (12 atoms, 256 k-points, bands at 56 k-points): 17 s on 4 vCPUs (AMD EPYC).", "r²SCAN single point with band energies, 6 runs (12 atoms, 256 k-points): from 15 s (bands at 126 k-points) to 27 s (bands at 760 k-points) on 16 vCPUs, summing to 2.1 min.", "BoltzTraP2, band interpolation and Boltzmann transport, 4 runs (12 atoms, 10 bands): from 4 s (56 irreducible k-points) to 7 s (760 irreducible k-points) on 4 vCPUs (AMD EPYC), summing to 21 s.", "Together these used 37 vCPU-minutes."]}}